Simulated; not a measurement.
{"formula": "Ba2GaGeN", "space_group": "P2_1/m", "property": "surface energy and work function", "of": {"face": "(1 0 -1)", "termination": "Ge, with Ba at 0.77 Å beneath it as cut"}, "method": {"name": "r²SCAN+rVV10 on a slab", "program": "dft", "known_error": "In our r²SCAN tests, work functions were 0.2 eV too low on average and up to 0.7 (37 faces of 16 crystals), and five elements' mean surface energies within 21% of measurement; compounds' are untested."}, "notes": ["The surface stress is rough: in our test on one face of a metal, it went from 0.8 to 1.9 N/m with the mesh and the thickness.", "The cut breaks 14.7 Ba–Ge (3.56 to 3.67 Å) and 4.9 Ba–Ga (3.56 Å) bonds per nm², for the two new faces together.", "The slab is bare and stoichiometric. A learned potential (PET-OMat) chose its cut and starting positions, from which r²SCAN+rVV10 relaxed it. A reconstruction may have been missed, and no other thickness was tried."], "caution": "Some of these results are doubtful; see the notes after them.", "values": {"surface_energy_J_per_m2": 0.75, "work_function_eV": null, "tensile_surface_stress_averaged_over_directions_N_per_m": 0.0, "outer_atoms_move_out_from_slab_middle_A": {"Ge": -0.29}}, "structure": {"cell": {"a": 7.246, "b": 4.184, "c": 9.265, "beta": 108.86}, "sites": [["Ba", "2e", 0.1887, 0.25, 0.3819], ["Ba", "2e", 0.2033, 0.25, 0.9609], ["Ga", "2e", 0.5398, 0.25, 0.754], ["Ge", "2e", 0.6575, 0.25, 0.297], ["N", "2e", 0.8146, 0.25, 0.8281]], "relaxed_in": "r²SCAN+rVV10", "starting_structure": "a measured one from the Crystallography Open Database", "slab": {"atoms": 20, "thickness_A": 13.0, "surface_cell": {"a": 4.18, "b": 9.74, "gamma": 90.0}}}, "ground_state": {"method": "r²SCAN+rVV10", "program": "dft", "energy_above_hull_meV_per_atom": 0, "magnetic_order": "none"}, "notes_on_the_results": {"notes": ["The crystal has next to no gap, but the slab has one of 0.32 eV, and its Fermi level is taken at the middle of that. So its levels are unreliable, and aren't given as values.", "The remaining notes are on the crystal's structure and ground state.", "In r²SCAN+rVV10, a gap as narrow as this crystal's is often half the real one, or less."]}, "run_times": {"this_property": ["The learned potential PET-OMat, first guess at the structure, which DFT may not use (10 atoms): 10 s on 4 vCPUs (AMD EPYC).", "The learned potential PET-OMat, screening and relaxations of candidate slabs, 3 runs (at most 128 atoms): from 30 s (1 face) to 3.3 min (14 faces) on 16 vCPUs (Intel Xeon), summing to 4.7 min.", "r²SCAN+rVV10 relaxation in a fixed cell, 3 runs (20 atoms, cell with vacuum): from 22 s (36 k-points, 4 steps) to 47 s (36 k-points, 7 steps) on 16 vCPUs (AMD EPYC), summing to 99 s.", "r²SCAN+rVV10 single point, 6 runs: from 15 s (10 atoms, 832 k-points) to 34 s (20 atoms, 104 k-points, cell with vacuum) on 16 vCPUs (AMD EPYC), summing to 2.4 min.", "r²SCAN+rVV10 single point with band energies, 3 runs (20 atoms, cell with vacuum): from 42 s to 57 s (both of those: 78 k-points, bands at 21 k-points) on 16 vCPUs (AMD EPYC), summing to 2.5 min.", "Together these used 3.0 vCPU-hours.", "These runs were for 3 cuts of its faces together."]}}